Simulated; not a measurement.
{"formula": "MgNiIn5", "space_group": "P4/mmm", "property": "Bader charges", "method": {"name": "r²SCAN, with Bader's analysis of the density", "program": "our DFT code", "known_error": "In our tests on over 100 crystals, our DFT code's and VASP's mean charges of an element differed by 0.01 e in the median, and by about 0.3 e at most, in perchlorates, where our DFT code's match a calculation with all the electrons."}, "notes": ["Sites are numbered by element in the order of the structure's list, and are given only where an element's atoms differ by 0.05 e or more.", "A Bader charge is not an oxidation state: in a salt it's usually smaller, and in an alloy it also counts how the atoms share the space.", "Our own script averages the atoms' charges, and gives any maximum of the density on a bond between two like atoms of a non-metal or metalloid to those atoms.", "Electrons between the atoms, as in an electride, count as an atom's unless the density has a maximum there."], "values": {"mean_charges_e": {"Mg": 1.5, "Ni": -0.51, "In": -0.2}, "charges_of_unlike_sites_e": {"In1": -0.68, "In2": -0.08}, "mean_basin_volumes_Å3": {"Mg": 7.8, "Ni": 16.0, "In": 26.1}}, "structure": {"cell": {"a": 4.469, "c": 7.727}, "sites": [["Mg", "1a", 0, 0, 0], ["Ni", "1b", 0, 0, 0.5], ["In", "1c", 0.5, 0.5, 0], ["In", "4i", 0, 0.5, 0.3042]], "relaxed_in": "r²SCAN", "starting_structure": "a calculated one from the Alexandria database"}, "ground_state": {"method": "r²SCAN", "program": "our DFT code", "energy_above_hull_meV_per_atom": 56, "magnetic_order": "none"}, "run_times": {"this_property": ["Our DFT code, r²SCAN single point with Bader charges (7 atoms, 576 k-points): 27 s on 4 vCPUs (AMD EPYC)."]}}